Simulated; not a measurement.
{"formula": "CuC3N2H4Cl3", "space_group": "P-1", "property": "refractive index and optical absorption", "method": {"name": "r²SCAN+rVV10 by independent particles, moved to HSE06's gap, without excitons, local fields, phonons or spin–orbit coupling", "program": "dft", "known_error": "We have no test on magnets, and in our tests on 54 other crystals with direct gaps over 1.2 eV, it missed the refractive index measured below the gap by 3% on average."}, "notes": ["The onsets share the error of HSE06's gap. In our tests on 44 magnetic insulators of 3d metals, HSE06 missed the measured gap, mostly an edge of absorption, by 0.7 eV on average, and was usually too wide.", "The remaining notes are on the crystal's structure and ground state.", "r²SCAN binds monovalent Cu in halides too weakly against divalent Cu and the metal, by 0.3 to 0.5 eV for each Cu atom in our tests against measurement. So it makes the real CuCl, CuBr and CuI unstable, and halides with less Cu too stable.", "Without a U, the gap in r²SCAN+rVV10 of a compound with moments on an open d shell can be several times too narrow.", "r²SCAN+rVV10 can choose the wrong magnetic order, or give one to a crystal that really has none."], "caution": "Some of these results are doubtful; see the notes after them.", "structure": {"cell": {"a": 3.779, "b": 9.146, "c": 10.671, "alpha": 113.25, "beta": 95.5, "gamma": 100.26}, "sites": [["Cu", "2i", 0.1837, 0.1029, 0.4054], ["C", "2i", 0.0055, 0.52, 0.1865], ["C", "2i", 0.0733, 0.5393, 0.9579], ["C", "2i", 0.3232, 0.6907, 0.0035], ["N", "2i", 0.1862, 0.5902, 0.778], ["N", "2i", 0.3834, 0.7169, 0.8924], ["H", "2i", 0.1814, 0.6317, 0.265], ["H", "2i", 0.1939, 0.5943, 0.6829], ["H", "2i", 0.4588, 0.7801, 0.1059], ["H", "2i", 0.55, 0.8139, 0.8829], ["Cl", "2i", 0.0783, 0.0404, 0.1771], ["Cl", "2i", 0.2688, 0.1238, 0.6308], ["Cl", "2i", 0.3103, 0.6927, 0.5372]], "relaxed_in": "r²SCAN+rVV10", "starting_structure": "a measured one from the Crystallography Open Database"}, "values": {"refractive_index_at_long_wavelengths": 1.87, "electronic_permittivity": 3.49, "refractive_index_at_589_nm": 1.95, "refractive_index_at_589_nm_by_polarisation": {"at 34° from a": 1.64, "at 62° from a": 2.01, "at 24° from c": 2.15}, "birefringence_at_long_wavelengths": 0.415, "birefringence_at_589_nm": 0.517, "abbe_number": 9.2, "onset_of_direct_absorption_at_1_per_μm_eV": 2.94, "onset_above_band_gap_eV": 0.02, "onset_of_direct_absorption_at_10_per_μm_eV": 2.95, "direct_absorption_at_589_nm_per_μm": 0, "efficiency_of_an_ideal_solar_cell_0.5_μm_thick_by_direct_absorption_percent": 4.8}, "ground_state": {"method": "r²SCAN+rVV10", "program": "dft", "energy_above_hull_meV_per_atom": 180, "magnetic_order": "antiferromagnetic"}, "notes_on_the_results": {"notes": ["Every transition is moved up by 1.61 eV, which makes the least direct gap 2.94 eV, as in HSE06. That is also its band gap, to within 0.02 eV.", "The transition across r²SCAN+rVV10's least direct gap, at Γ, is weak: its Kane energy 2|p|²/m is 0.07 eV, as a mean over polarisations. No transition at that point up to 3.0 eV higher has a mean Kane energy of 1 eV. But absorption is strong just above that gap, so the transition across the least direct gap doesn't describe the edge.", "The polarisations' onsets lie close together: their spread, from where one reaches 1 per μm to where all do, is 0.01 eV.", "Up to 10 eV, the mean ε₂, smoothed by 0.1 eV, has 6 peaks, of which the lowest in energy and the most prominent are 2.3 at 3.0 eV, 1.2 at 4.0 eV, 2.4 at 4.8 eV and 2.9 at 6.7 eV.", "Sunlight (AM1.5G) offers 2.3 mA/cm² above the band gap of 2.92 eV, of which a film 500 nm thick on a mirror, with no reflection at its front, absorbs 2.0. With only the radiative loss of a perfect absorber with that gap, a film's efficiency would be 4.8%. That is as uncertain as the absorption near the edge.", "The shift exceeds the gap that it corrects, so the strength of the absorption near the edge is uncertain. Where that absorption is strong, the index is uncertain too, even at long wavelengths. In a magnet one shift for all transitions is crude, and those within an ion's own shell, which colour many such crystals, are missing. Local fields would lower the index and the absorption most for light polarised perpendicular to its chains."]}, "run_times": {"this_property": ["HSE06 single point with band energies (26 atoms, 30 k-points, bands at 8 k-points, spin-polarised): 53 s on 16 vCPUs (AMD EPYC).", "r²SCAN+rVV10 single point with independent-particle optics (26 atoms, 144 k-points, 139 bands, k·p interpolation between the k-points, spin-polarised): 3.5 min on 16 vCPUs (Intel Xeon).", "r²SCAN+rVV10 single point with independent-particle optics (26 atoms, 144 k-points, 1 k-point for the optics, 33 empty bands, spin-polarised): 82 s on 16 vCPUs (AMD EPYC).", "Together these used 93 vCPU-minutes."]}}